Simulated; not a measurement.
{"material": "amorphous Hf₀.₈Si₀.₂O₂ on InGaAs₂", "family": "amorphous insulators on silicon, germanium and other cubic channels", "design": {"channel": "InGaAs2", "host": "Hf", "guest": "Si", "share": 0.2, "nitrogen": 0}, "what": "one periodic stack of amorphous Hf₀.₈Si₀.₂O₂ and InGaAs₂(001), with two interfaces", "formula": "Ga24Hf36In24As40O102Si9", "method": "A stack is periodic, with two abrupt interfaces on InGaAs₂(001), and has no native oxide, interlayer, hydrogen or fixed charge. Both of the channel's faces end in Ga and In. The insulator has just enough extra anions to take the electrons of the faces' cut bonds. The channel is an unstrained, ordered cell of eight atoms, and not a random alloy. The insulator was melted and quenched between the faces by the learned potential PET-MAD, with every mass set to 25 u, under restraints that keep the channel whole, its back bonds free of anions, the anions apart and the film unpolarised. Then r²SCAN relaxed it for up to about eight steps at one k-point, with the channel's inner planes held, and lined up the two sides by the potentials at their atoms. The insulator's edges are medians over 6 cells of the glass alone, which PET-MAD quenched and r²SCAN relaxed. They are from PBE0 with 1/ε∞ of exact exchange, in one snapshot of PET-MAD's zero-point and 300 K vibrations. The channel's edges are HSE06's at r²SCAN's lattice, with the valence edge raised as spin–orbit coupling raises r²SCAN's. The code is our DFT code, but for the channel's lattice and spin–orbit shift and the glass's ε∞, which are VASP's.", "check_against_measurements": {"summary": "This method failed its check, against internal photoemission from one group on 12 channels and photoemission from seven groups on silicon. Between channels, a change in the insulator's conduction edge over the channel's valence edge was 0.68 eV off (root mean square), where 0.5 was allowed and predicting no change gives 0.70. A change of insulator was 0.69 eV off for electrons, against 0.64, and 0.87 for holes, against 0.92. Without silica, both were about twice as far off as predicting no change. Against internal photoemission, the conduction edges of insulators other than silica lay 0.5 eV too low on silicon, on average, and 0.5 eV too high on germanium. Barriers for holes were 0.7 eV too high on average, and Al₂O₃'s and HfO₂'s on silicon 0.9 to 2.3 eV too high. Nine of the alloy channels weren't compared, SiGe among them. The channel's gap, which the barrier for electrons subtracts, is unchecked, as are the density, the permittivity and the bonds.", "properties": {}}, "caveats": ["The potential feels no long-range field, and it sets where the ions near the interface end up, and so the interface's dipole. Melting eight pairs again in r²SCAN moved their mean barriers by up to 0.7 eV, and the standard errors leave that out.", "A stack has a gap if r²SCAN gives it over 0.3 eV at its one k-point. The others are averaged in, and the mean is unsound if they are the majority.", "By our own rule, a cell is partly crystallised if its cations' strongest Bragg peak is over half a perfect crystal's. Glassy ones have 0.15 to 0.4 of it, and some lie between.", "The hybrid's gaps of these glasses can miss those of real films by about 2 eV either way. Silica's is 9.9 eV against a measured 8.9 (Afanas'ev and Stesmans, 2000)."], "against_photoemission": "This very pair wasn't compared. In the check's HfO₂ on InGaAs₂, the insulator's conduction edge over the channel's valence edge is within 0.1 eV of one group's measured value, and the barrier for holes is 0.55 eV above what follows from that group's gap of the insulator. This design may miss by another amount.", "this_stack": {"electron_barrier_ev": 2.817, "hole_barrier_ev": 3.257, "r2scan_gap_at_one_k_point_ev": 1.365}, "mean_of_all_stacks": {"electron_barrier_ev": 3.099, "hole_barrier_ev": 2.979, "percent_with_a_gap": 100.0}, "partly_crystallised": false, "strongest_bragg_peak_of_the_cations": 0.277, "mean_atom_of_the_channel_faces": {"bonds_to_insulator_anions": 2.25, "bonds_to_insulator_cations": 0.125, "bonds_along_the_face": 0.0, "share_with_under_four_bonds": 0.0}, "largest_force_left_ev_angstrom": 0.122, "quench_ps": 13.8, "structure_from_learned_potential": {"lattice_angstrom": [[11.782, 0.0, 0.0], [0.0, 11.782, 0.0], [0.0, 0.0, 30.743]], "sites_fractional": [["Ga", 0.9849, 0.0027, 0.4788], ["In", 0.2166, 0.208, 0.4812], ["Ga", 0.016, 0.523, 0.4818], ["In", 0.2311, 0.7552, 0.4899], ["Ga", 0.5361, 0.0045, 0.4659], ["In", 0.7297, 0.2183, 0.4896], ["Ga", 0.4931, 0.4975, 0.4729], ["In", 0.7038, 0.7196, 0.4765], ["As", 0.1134, 0.3707, 0.4365], ["As", 0.3878, 0.1264, 0.4317], ["As", 0.1075, 0.8751, 0.4344], ["As", 0.3726, 0.6356, 0.434], ["As", 0.6192, 0.3633, 0.4346], ["As", 0.8821, 0.1372, 0.4327], ["As", 0.6281, 0.8648, 0.4201], ["As", 0.8805, 0.6262, 0.4359], ["Ga", 0.9991, 0.2537, 0.384], ["In", 0.2508, 0.9974, 0.385], ["Ga", 0.9975, 0.7491, 0.3847], ["In", 0.2487, 0.499, 0.3858], ["Ga", 0.4997, 0.2513, 0.3837], ["In", 0.761, 0.0083, 0.3818], ["Ga", 0.4929, 0.7462, 0.3819], ["In", 0.75, 0.4939, 0.3855], ["As", 0.1151, 0.125, 0.3353], ["As", 0.385, 0.375, 0.3353], ["As", 0.1151, 0.625, 0.3353], ["As", 0.385, 0.875, 0.3353], ["As", 0.6151, 0.125, 0.3353], ["As", 0.885, 0.375, 0.3353], ["As", 0.6151, 0.625, 0.3353], ["As", 0.885, 0.875, 0.3353], ["Ga", 0.0, 0.0, 0.2874], ["In", 0.25, 0.25, 0.2874], ["Ga", 0.0, 0.5, 0.2874], ["In", 0.25, 0.75, 0.2874], ["Ga", 0.5, 0.0, 0.2874], ["In", 0.75, 0.25, 0.2874], ["Ga", 0.5, 0.5, 0.2874], ["In", 0.75, 0.75, 0.2874], ["As", 0.1151, 0.375, 0.2395], ["As", 0.385, 0.125, 0.2395], ["As", 0.1151, 0.875, 0.2395], ["As", 0.385, 0.625, 0.2395], ["As", 0.6151, 0.375, 0.2395], ["As", 0.885, 0.125, 0.2395], ["As", 0.6151, 0.875, 0.2395], ["As", 0.885, 0.625, 0.2395], ["Ga", 0.0, 0.25, 0.1916], ["In", 0.25, 0.0, 0.1916], ["Ga", 0.0, 0.75, 0.1916], ["In", 0.25, 0.5, 0.1916], ["Ga", 0.5, 0.25, 0.1916], ["In", 0.75, 0.0, 0.1916], ["Ga", 0.5, 0.75, 0.1916], ["In", 0.75, 0.5, 0.1916], ["As", 0.1151, 0.125, 0.1437], ["As", 0.385, 0.375, 0.1437], ["As", 0.1151, 0.625, 0.1437], ["As", 0.385, 0.875, 0.1437], ["As", 0.6151, 0.125, 0.1437], ["As", 0.885, 0.375, 0.1437], ["As", 0.6151, 0.625, 0.1437], ["As", 0.885, 0.875, 0.1437], ["Ga", 0.0024, 0.0011, 0.0965], ["In", 0.2423, 0.2588, 0.0951], ["Ga", 0.9944, 0.509, 0.0953], ["In", 0.24, 0.7587, 0.0922], ["Ga", 0.4982, 0.0022, 0.0997], ["In", 0.7433, 0.2566, 0.096], ["Ga", 0.4926, 0.5116, 0.0948], ["In", 0.7526, 0.7433, 0.0938], ["As", 0.1217, 0.4041, 0.0479], ["As", 0.3724, 0.1144, 0.0534], ["As", 0.1072, 0.8896, 0.0428], ["As", 0.3821, 0.6432, 0.0418], ["As", 0.598, 0.3766, 0.0478], ["As", 0.9011, 0.1433, 0.0525], ["As", 0.6158, 0.8856, 0.0543], ["As", 0.8816, 0.6193, 0.0403], ["Ga", 0.0206, 0.2663, 0.0038], ["In", 0.2473, 0.0208, 0.9918], ["Ga", 0.9793, 0.7764, 0.9928], ["In", 0.2311, 0.5429, 0.9907], ["Ga", 0.4649, 0.2488, 0.0076], ["In", 0.764, 0.0139, 0.0137], ["Ga", 0.4808, 0.8036, 0.0012], ["In", 0.7659, 0.4518, 0.0005], ["O", 0.3196, 0.8614, 0.8694], ["O", 0.7326, 0.7908, 0.6925], ["Hf", 0.2408, 0.027, 0.7533], ["Hf", 0.4399, 0.8814, 0.5572], ["Hf", 0.8326, 0.936, 0.6731], ["O", 0.5464, 0.6907, 0.6321], ["O", 0.5733, 0.9693, 0.5793], ["Hf", 0.3175, 0.1934, 0.6624], ["O", 0.9097, 0.0326, 0.8257], ["Hf", 0.7437, 0.9419, 0.5505], ["O", 0.1282, 0.6897, 0.9785], ["O", 0.5152, 0.8149, 0.8176], ["O", 0.8405, 0.8809, 0.605], ["Hf", 0.3726, 0.6748, 0.6183], ["O", 0.8382, 0.5951, 0.6964], ["O", 0.2567, 0.1321, 0.8118], ["O", 0.5546, 0.0685, 0.7407], ["O", 0.9477, 0.245, 0.8577], ["Hf", 0.4971, 0.0873, 0.8005], ["O", 0.8345, 0.8605, 0.9874], ["Hf", 0.1834, 0.7783, 0.9267], ["O", 0.5702, 0.8905, 0.8955], ["Hf", 0.9607, 0.9441, 0.8912], ["O", 0.0762, 0.058, 0.7657], ["Hf", 0.8904, 0.2295, 0.9209], ["Si", 0.5624, 0.3443, 0.819], ["O", 0.3993, 0.674, 0.7644], ["O", 0.9322, 0.0717, 0.9309], ["O", 0.2212, 0.6581, 0.594], ["O", 0.1816, 0.8599, 0.7814], ["O", 0.2802, 0.1893, 0.5428], ["O", 0.5536, 0.4782, 0.809], ["O", 0.2458, 0.0941, 0.6201], ["O", 0.165, 0.1843, 0.9913], ["O", 0.1165, 0.5563, 0.8106], ["O", 0.333, 0.123, 0.934], ["O", 0.9622, 0.6669, 0.7755], ["Hf", 0.1261, 0.5367, 0.5738], ["O", 0.976, 0.8414, 0.664], ["Hf", 0.7972, 0.1787, 0.8253], ["O", 0.6456, 0.6336, 0.743], ["O", 0.913, 0.231, 0.7754], ["O", 0.4189, 0.3206, 0.6355], ["Hf", 0.268, 0.045, 0.8788], ["O", 0.3661, 0.5306, 0.6605], ["O", 0.5461, 0.2064, 0.956], ["Hf", 0.7322, 0.5754, 0.8964], ["O", 0.0169, 0.2576, 0.6148], ["O", 0.7596, 0.094, 0.5807], ["Si", 0.0704, 0.3372, 0.6515], ["O", 0.818, 0.2916, 0.5428], ["O", 0.3355, 0.7084, 0.9368], ["O", 0.5778, 0.4766, 0.6722], ["O", 0.8746, 0.9366, 0.5116], ["Hf", 0.0057, 0.6483, 0.8464], ["O", 0.042, 0.3022, 0.9437], ["O", 0.2669, 0.957, 0.695], ["O", 0.1997, 0.3119, 0.6638], ["O", 0.4851, 0.4964, 0.5915], ["O", 0.9625, 0.4746, 0.5383], ["Hf", 0.8992, 0.5664, 0.6378], ["O", 0.0053, 0.8163, 0.9308], ["O", 0.3638, 0.8578, 0.6214], ["O", 0.8465, 0.307, 0.9783], ["O", 0.4089, 0.3975, 0.5043], ["O", 0.4466, 0.0658, 0.8663], ["Hf", 0.8083, 0.7235, 0.7445], ["O", 0.6869, 0.7734, 0.5426], ["O", 0.6677, 0.0063, 0.6674], ["Hf", 0.5987, 0.133, 0.6085], ["O", 0.3767, 0.3402, 0.9696], ["O", 0.7345, 0.5073, 0.5441], ["Hf", 0.6166, 0.6229, 0.5676], ["Hf", 0.5562, 0.6452, 0.7973], ["O", 0.8751, 0.5565, 0.8644], ["Hf", 0.5073, 0.0492, 0.9311], ["Hf", 0.292, 0.3063, 0.7834], ["Si", 0.3555, 0.8686, 0.6743], ["O", 0.2354, 0.4192, 0.5715], ["O", 0.0624, 0.911, 0.5866], ["O", 0.6715, 0.4553, 0.937], ["Hf", 0.1763, 0.0264, 0.5668], ["O", 0.3813, 0.9642, 0.7844], ["O", 0.6095, 0.6639, 0.8671], ["Hf", 0.0068, 0.9132, 0.788], ["O", 0.5172, 0.2222, 0.5661], ["Hf", 0.2863, 0.527, 0.876], ["Hf", 0.2145, 0.2735, 0.9382], ["Hf", 0.3066, 0.5824, 0.7202], ["Si", 0.9953, 0.3182, 0.7499], ["O", 0.1929, 0.9509, 0.9309], ["Hf", 0.068, 0.16, 0.8242], ["O", 0.0969, 0.0815, 0.5108], ["O", 0.4771, 0.1024, 0.6596], ["O", 0.128, 0.6098, 0.5111], ["O", 0.1488, 0.6554, 0.8826], ["O", 0.9985, 0.3132, 0.6973], ["Si", 0.051, 0.5613, 0.7638], ["O", 0.4795, 0.896, 0.6949], ["O", 0.2903, 0.3933, 0.839], ["O", 0.5803, 0.6053, 0.501], ["O", 0.4479, 0.7142, 0.5599], ["O", 0.8864, 0.8838, 0.7438], ["O", 0.4244, 0.934, 0.9702], ["Si", 0.8368, 0.4243, 0.5562], ["O", 0.5403, 0.3201, 0.8702], ["O", 0.0561, 0.4749, 0.6361], ["Hf", 0.5176, 0.3768, 0.928], ["O", 0.9783, 0.6888, 0.6017], ["O", 0.786, 0.6785, 0.9377], ["Si", 0.5487, 0.0159, 0.6925], ["O", 0.7513, 0.1958, 0.8861], ["O", 0.2153, 0.453, 0.9298], ["O", 0.564, 0.7405, 0.9547], ["O", 0.3239, 0.7349, 0.6829], ["O", 0.4354, 0.5123, 0.9074], ["O", 0.7444, 0.6178, 0.6176], ["O", 0.1709, 0.1951, 0.8823], ["O", 0.7293, 0.7571, 0.8021], ["O", 0.7915, 0.8852, 0.8866], ["Si", 0.4715, 0.4479, 0.6417], ["O", 0.1395, 0.5876, 0.7256], ["O", 0.8516, 0.4171, 0.6094], ["Hf", 0.3358, 0.8057, 0.8067], ["O", 0.658, 0.0562, 0.5001], ["O", 0.2691, 0.9037, 0.5409], ["Hf", 0.8489, 0.2093, 0.616], ["O", 0.9705, 0.4517, 0.7592], ["O", 0.1165, 0.2906, 0.7768], ["O", 0.1023, 0.0003, 0.8536], ["O", 0.3775, 0.6588, 0.8459], ["O", 0.6599, 0.0427, 0.8194], ["Hf", 0.7106, 0.8347, 0.9425], ["Hf", 0.656, 0.6317, 0.6742], ["O", 0.6797, 0.287, 0.8038], ["O", 0.885, 0.0885, 0.6589], ["O", 0.3297, 0.4319, 0.7451], ["O", 0.6607, 0.9998, 0.9584], ["Hf", 0.3797, 0.3244, 0.5589], ["O", 0.4645, 0.2596, 0.7956], ["O", 0.3042, 0.1757, 0.7289], ["Si", 0.9733, 0.8284, 0.6115], ["Hf", 0.668, 0.8815, 0.8395], ["Hf", 0.4616, 0.746, 0.8962], ["O", 0.9797, 0.8137, 0.8412], ["O", 0.6971, 0.2457, 0.6373], ["O", 0.4599, 0.8968, 0.4958]]}, "structure_after_r2scan": {"lattice_angstrom": [[11.782, 0.0, 0.0], [0.0, 11.782, 0.0], [0.0, 0.0, 30.743]], "sites_fractional": [["Ga", 0.9874, 0.002, 0.4778], ["In", 0.2173, 0.2063, 0.4809], ["Ga", 0.0169, 0.5211, 0.4808], ["In", 0.2348, 0.7514, 0.4895], ["Ga", 0.5371, 0.0003, 0.4653], ["In", 0.7257, 0.2164, 0.4904], ["Ga", 0.4961, 0.4959, 0.4711], ["In", 0.7052, 0.7192, 0.4749], ["As", 0.1135, 0.3687, 0.4362], ["As", 0.3897, 0.1263, 0.4323], ["As", 0.1098, 0.8723, 0.4344], ["As", 0.3744, 0.6354, 0.4335], ["As", 0.6205, 0.3601, 0.4336], ["As", 0.8826, 0.1394, 0.4334], ["As", 0.6304, 0.864, 0.4185], ["As", 0.8826, 0.6272, 0.4353], ["Ga", 0.9993, 0.253, 0.3838], ["In", 0.2519, 0.9977, 0.3855], ["Ga", 0.9985, 0.7495, 0.3843], ["In", 0.2487, 0.4985, 0.3861], ["Ga", 0.4995, 0.2504, 0.3832], ["In", 0.7632, 0.0104, 0.3821], ["Ga", 0.4932, 0.7463, 0.3815], ["In", 0.7507, 0.494, 0.3857], ["As", 0.1151, 0.125, 0.3353], ["As", 0.385, 0.375, 0.3353], ["As", 0.1151, 0.625, 0.3353], ["As", 0.385, 0.875, 0.3353], ["As", 0.6151, 0.125, 0.3353], ["As", 0.885, 0.375, 0.3353], ["As", 0.6151, 0.625, 0.3353], ["As", 0.885, 0.875, 0.3353], ["Ga", 0.0, 0.0, 0.2874], ["In", 0.25, 0.25, 0.2874], ["Ga", 0.0, 0.5, 0.2874], ["In", 0.25, 0.75, 0.2874], ["Ga", 0.5, 0.0, 0.2874], ["In", 0.75, 0.25, 0.2874], ["Ga", 0.5, 0.5, 0.2874], ["In", 0.75, 0.75, 0.2874], ["As", 0.1151, 0.375, 0.2395], ["As", 0.385, 0.125, 0.2395], ["As", 0.1151, 0.875, 0.2395], ["As", 0.385, 0.625, 0.2395], ["As", 0.6151, 0.375, 0.2395], ["As", 0.885, 0.125, 0.2395], ["As", 0.6151, 0.875, 0.2395], ["As", 0.885, 0.625, 0.2395], ["Ga", 0.0, 0.25, 0.1916], ["In", 0.25, 0.0, 0.1916], ["Ga", 0.0, 0.75, 0.1916], ["In", 0.25, 0.5, 0.1916], ["Ga", 0.5, 0.25, 0.1916], ["In", 0.75, 0.0, 0.1916], ["Ga", 0.5, 0.75, 0.1916], ["In", 0.75, 0.5, 0.1916], ["As", 0.1151, 0.125, 0.1437], ["As", 0.385, 0.375, 0.1437], ["As", 0.1151, 0.625, 0.1437], ["As", 0.385, 0.875, 0.1437], ["As", 0.6151, 0.125, 0.1437], ["As", 0.885, 0.375, 0.1437], ["As", 0.6151, 0.625, 0.1437], ["As", 0.885, 0.875, 0.1437], ["Ga", 0.0034, 0.9995, 0.096], ["In", 0.2462, 0.2547, 0.0946], ["Ga", 0.9976, 0.5061, 0.0946], ["In", 0.2438, 0.7546, 0.0921], ["Ga", 0.5, 0.0002, 0.0994], ["In", 0.7469, 0.2523, 0.0955], ["Ga", 0.4962, 0.5074, 0.0943], ["In", 0.7556, 0.7399, 0.0939], ["As", 0.1251, 0.3987, 0.047], ["As", 0.3738, 0.1081, 0.0519], ["As", 0.1087, 0.8836, 0.0428], ["As", 0.3866, 0.6379, 0.0417], ["As", 0.6014, 0.371, 0.0463], ["As", 0.9034, 0.1399, 0.0507], ["As", 0.6185, 0.8819, 0.0544], ["As", 0.884, 0.615, 0.0397], ["Ga", 0.0236, 0.2642, 0.0012], ["In", 0.2461, 0.0125, 0.9908], ["Ga", 0.9847, 0.7679, 0.9918], ["In", 0.2371, 0.5353, 0.9904], ["Ga", 0.4707, 0.2391, 0.0062], ["In", 0.7689, 0.0047, 0.013], ["Ga", 0.4876, 0.7954, 0.0014], ["In", 0.771, 0.4463, 0.9993], ["O", 0.3277, 0.8504, 0.869], ["O", 0.7387, 0.7853, 0.6907], ["Hf", 0.2492, 0.0204, 0.7525], ["Hf", 0.4447, 0.8773, 0.5566], ["Hf", 0.8386, 0.9312, 0.6727], ["O", 0.5518, 0.6845, 0.6307], ["O", 0.5776, 0.9666, 0.5782], ["Hf", 0.3236, 0.1881, 0.6614], ["O", 0.9168, 0.0229, 0.824], ["Hf", 0.7475, 0.9385, 0.5494], ["O", 0.1351, 0.6821, 0.9778], ["O", 0.5239, 0.8075, 0.8143], ["O", 0.8452, 0.8776, 0.6037], ["Hf", 0.378, 0.6676, 0.6166], ["O", 0.8449, 0.5895, 0.6946], ["O", 0.2617, 0.1271, 0.8103], ["O", 0.5592, 0.0627, 0.7396], ["O", 0.9552, 0.2369, 0.856], ["Hf", 0.5077, 0.0803, 0.8002], ["O", 0.8407, 0.8529, 0.9858], ["Hf", 0.1888, 0.7674, 0.9255], ["O", 0.5769, 0.8794, 0.8942], ["Hf", 0.9687, 0.9345, 0.89], ["O", 0.084, 0.0496, 0.7645], ["Hf", 0.8985, 0.2225, 0.9191], ["Si", 0.5694, 0.3343, 0.8175], ["O", 0.4039, 0.6643, 0.7634], ["O", 0.9389, 0.0641, 0.9287], ["O", 0.228, 0.6532, 0.5908], ["O", 0.1908, 0.8519, 0.7804], ["O", 0.2867, 0.1856, 0.5417], ["O", 0.565, 0.4686, 0.8076], ["O", 0.2525, 0.0883, 0.6194], ["O", 0.1668, 0.1769, 0.9892], ["O", 0.1207, 0.5477, 0.8072], ["O", 0.3373, 0.1107, 0.9334], ["O", 0.9684, 0.6606, 0.7726], ["Hf", 0.1318, 0.5312, 0.5717], ["O", 0.9825, 0.8381, 0.6621], ["Hf", 0.8048, 0.1679, 0.8238], ["O", 0.6497, 0.6286, 0.741], ["O", 0.9191, 0.2228, 0.7733], ["O", 0.4257, 0.3143, 0.6334], ["Hf", 0.2744, 0.0363, 0.8778], ["O", 0.3712, 0.5233, 0.6594], ["O", 0.5526, 0.193, 0.9551], ["Hf", 0.7385, 0.5645, 0.8941], ["O", 0.023, 0.2509, 0.6127], ["O", 0.7648, 0.091, 0.5794], ["Si", 0.0771, 0.3311, 0.6492], ["O", 0.8239, 0.2869, 0.5412], ["O", 0.3374, 0.6859, 0.9334], ["O", 0.5834, 0.4708, 0.6701], ["O", 0.8775, 0.9344, 0.5104], ["Hf", 0.0129, 0.6391, 0.844], ["O", 0.0498, 0.2966, 0.9408], ["O", 0.274, 0.9488, 0.6944], ["O", 0.2071, 0.3078, 0.6607], ["O", 0.4873, 0.493, 0.5901], ["O", 0.9655, 0.4718, 0.5372], ["Hf", 0.9047, 0.5625, 0.6358], ["O", 0.0109, 0.8052, 0.9293], ["O", 0.37, 0.8512, 0.6204], ["O", 0.8573, 0.3042, 0.9765], ["O", 0.4144, 0.3942, 0.5029], ["O", 0.453, 0.0561, 0.8654], ["Hf", 0.8136, 0.7172, 0.7427], ["O", 0.6918, 0.7698, 0.5414], ["O", 0.6739, 0.001, 0.6666], ["Hf", 0.6034, 0.1298, 0.6073], ["O", 0.3842, 0.3286, 0.967], ["O", 0.7375, 0.501, 0.5426], ["Hf", 0.6219, 0.6191, 0.5659], ["Hf", 0.5621, 0.6369, 0.7961], ["O", 0.8819, 0.5487, 0.8624], ["Hf", 0.5122, 0.036, 0.9305], ["Hf", 0.2981, 0.3009, 0.7831], ["Si", 0.3623, 0.8611, 0.6732], ["O", 0.242, 0.4153, 0.5693], ["O", 0.0657, 0.9081, 0.5844], ["O", 0.6815, 0.4435, 0.935], ["Hf", 0.1804, 0.0251, 0.5659], ["O", 0.3886, 0.9591, 0.7847], ["O", 0.6183, 0.6593, 0.866], ["Hf", 0.0156, 0.9046, 0.7865], ["O", 0.528, 0.221, 0.5634], ["Hf", 0.2982, 0.5208, 0.8771], ["Hf", 0.2217, 0.265, 0.937], ["Hf", 0.3115, 0.5752, 0.7188], ["Si", 0.0015, 0.3103, 0.7481], ["O", 0.1947, 0.941, 0.9289], ["Hf", 0.0755, 0.1522, 0.8228], ["O", 0.0999, 0.081, 0.5099], ["O", 0.4828, 0.0966, 0.6584], ["O", 0.1314, 0.605, 0.5091], ["O", 0.1554, 0.6468, 0.8801], ["O", 0.0072, 0.305, 0.6954], ["Si", 0.0552, 0.5539, 0.7608], ["O", 0.4865, 0.8895, 0.6935], ["O", 0.2983, 0.3896, 0.8384], ["O", 0.5846, 0.6025, 0.4994], ["O", 0.4538, 0.7102, 0.5586], ["O", 0.8927, 0.8774, 0.7422], ["O", 0.4273, 0.9192, 0.9677], ["Si", 0.8407, 0.4193, 0.555], ["O", 0.5476, 0.309, 0.8686], ["O", 0.0608, 0.4683, 0.6337], ["Hf", 0.5282, 0.3637, 0.9271], ["O", 0.9835, 0.6854, 0.5999], ["O", 0.7902, 0.6663, 0.9362], ["Si", 0.5545, 0.0103, 0.6913], ["O", 0.759, 0.1912, 0.8842], ["O", 0.2241, 0.4455, 0.9294], ["O", 0.5695, 0.7308, 0.9548], ["O", 0.331, 0.7272, 0.6816], ["O", 0.4496, 0.5004, 0.9062], ["O", 0.7502, 0.6129, 0.6159], ["O", 0.1792, 0.1861, 0.881], ["O", 0.7378, 0.7466, 0.8009], ["O", 0.7999, 0.8753, 0.8857], ["Si", 0.4764, 0.442, 0.6401], ["O", 0.1438, 0.5796, 0.7225], ["O", 0.8555, 0.412, 0.6082], ["Hf", 0.3456, 0.7986, 0.8061], ["O", 0.6599, 0.0521, 0.4991], ["O", 0.275, 0.9047, 0.5405], ["Hf", 0.8532, 0.205, 0.6154], ["O", 0.9746, 0.4441, 0.7563], ["O", 0.1223, 0.2841, 0.7753], ["O", 0.1091, 0.9918, 0.8516], ["O", 0.3909, 0.6498, 0.8448], ["O", 0.6684, 0.0302, 0.8183], ["Hf", 0.7179, 0.8234, 0.9415], ["Hf", 0.6615, 0.626, 0.6725], ["O", 0.6837, 0.2719, 0.8018], ["O", 0.8894, 0.0841, 0.658], ["O", 0.3346, 0.4249, 0.7439], ["O", 0.6654, 0.988, 0.9573], ["Hf", 0.3869, 0.3205, 0.5572], ["O", 0.4692, 0.2524, 0.7944], ["O", 0.308, 0.1698, 0.7274], ["Si", 0.9779, 0.825, 0.6097], ["Hf", 0.6759, 0.8693, 0.8388], ["Hf", 0.4686, 0.7353, 0.8969], ["O", 0.989, 0.8048, 0.8396], ["O", 0.7018, 0.2409, 0.6364], ["O", 0.4648, 0.8899, 0.4951]]}, "definitions": "The barrier for holes is the channel's valence edge less the insulator's, and that for electrons is the insulator's conduction edge less the channel's. By our own rule, the glass's valence edge passes over one filled level for every 20 anions, which in oxides usually puts it 0.2 to 0.7 eV under the highest, and with nitrogen can put it further. Its conduction edge passes over up to as many empty levels that are spread over fewer than ten atoms.", "run_times": ["r²SCAN and HSE06 on the channel's crystal in our DFT code (8 atoms): 279 s on 16 vCPUs (AMD EPYC).", "melt, quench and vibrations of the glass with PET-MAD, 6 runs (105 atoms): 2,193 to 2,435 s each on 4 vCPUs (AMD EPYC).", "r²SCAN relaxation of the glass in our DFT code, 6 runs (105 atoms): 224 to 977 s each on 16 vCPUs (AMD EPYC, Intel Xeon).", "levels of the glass in our DFT code, once with HSE06 and twice with dielectric-dependent PBE0, 6 runs (105 atoms): 405 to 776 s each on 16 vCPUs (AMD EPYC, Intel Xeon).", "melt and quench of the insulator on the channel with PET-MAD, 10 runs (235 atoms): 498 to 1,116 s each on 16 vCPUs (AMD EPYC, Intel Xeon).", "r²SCAN relaxation of the stack in our DFT code, 10 runs (235 atoms): 388 to 716 s each on 16 vCPUs (Intel Xeon)."]}